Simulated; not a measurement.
{"formula": "Sr2SnSe3F2", "space_group": "Pnma", "property": "effective masses", "method": {"name": "r²SCAN without spin–orbit coupling or phonons, as the bare bands' conductivity masses, averaged over each edge's carriers at 300 K", "program": "The DFT code and BoltzTraP2 26.3.1", "known_error": "In our tests against HSE06 with spin–orbit coupling, r²SCAN's mean masses were 8% off for the electrons of 12 semiconductors and 13% off for the holes of nine, which were mostly too light."}, "notes": ["A carrier's mass is the harmonic mean over directions.", "The distance to the next band is the least at one k-point, among the states within 0.1 eV of the edge.", "A density-of-states mass gives the effective density of states at 300 K, and can lie under the conductivity mass where a band isn't parabolic.", "Spin–orbit coupling on its heavy atoms can change the masses markedly.", "The remaining notes are on the crystal's structure and ground state.", "The gap in r²SCAN is typically 20 to 30% too narrow, by our tests.", "With spin–orbit coupling a gap in r²SCAN is usually too narrow, so it needn't be nearer the real one than the gap without."], "caution": "The crystal's structure or ground state is in some doubt; see the notes after the results.", "structure": {"cell": {"a": 6.154, "b": 19.469, "c": 6.141}, "sites": [["Sr", "8d", 0.2458, 0.0688, 0.0042], ["Sn", "4c", 0.3517, 0.25, 0.4205], ["Se", "4c", 0.263, 0.25, 0.009], ["Se", "8d", 0.2418, 0.1301, 0.5122], ["F", "8d", 0.0013, 0.0007, 0.7465]], "relaxed_in": "r²SCAN", "starting_structure": "a measured one from the Crystallography Open Database"}, "values": {"electron_mass_mₑ": 0.73, "electron_masses_by_direction_mₑ": {"along a": 0.61, "along c": 0.7, "along b": 0.97}, "electron_density_of_states_mass_mₑ": 0.66, "effective_density_of_conduction_states_at_300_K_per_cm3": 1.3e+19, "conduction_bottom_at": "Γ", "distance_to_the_next_conduction_band_eV": 0.01, "hole_mass_mₑ": 2.0, "hole_masses_by_direction_mₑ": {"along c": 1.2, "along a": 1.6, "along b": 32}, "hole_density_of_states_mass_mₑ": 4.2, "effective_density_of_valence_states_at_300_K_per_cm3": 2.2e+20, "valence_top_at": "Γ", "distance_to_the_next_valence_band_eV": 0.0}, "ground_state": {"method": "r²SCAN", "program": "dft", "energy_above_hull_meV_per_atom": 0, "magnetic_order": "none"}, "notes_on_the_results": {"notes": ["The remaining notes are on the crystal's structure and ground state.", "The ground state's band edges weren't searched for again with spin–orbit coupling, so its gap with that may be too wide."]}, "run_times": {"this_property": ["r²SCAN single point with band energies, 6 runs (32 atoms, 12 k-points): from 34 s (bands at 27 k-points) to 2.3 min (bands at 320 k-points) on 16 vCPUs (AMD EPYC), summing to 10 min.", "r²SCAN single point with band energies (32 atoms, 12 k-points, bands at 1 k-point): 32 s on 4 vCPUs (AMD EPYC).", "BoltzTraP2, band interpolation and Boltzmann transport (32 atoms, 12 bands, 658 irreducible k-points): 12 s on 4 vCPUs (AMD EPYC).", "Together these used 2.7 vCPU-hours."]}}